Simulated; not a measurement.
{"formula": "ZrO2", "space_group": "P2_1/c", "property": "point defect", "of": {"defect": "interstitial Ni"}, "method": {"name": "r²SCAN supercell at one k-point, searched from several starting structures in PBEsol, corrected for its size, and set against HSE06's band edges, with the energies of the states that are stable or nearly so from a larger supercell of 144 atoms", "program": "VASP 6.6.1, with our DFT code for the band edges and the permittivity, and pydefect 0.10.1 for the correction", "known_error": "Twenty-nine levels of Ti to Cu, nearly all in tetrahedral semiconductors, were 0.2 eV from measured ones on average, but both in gaps of over 3.5 eV were 0.8 too high; formation energies were 0.5 eV off for Schottky and Frenkel pairs, nearly all in halides, and a like calculation of neutral oxygen vacancies was 0.8 eV off; those tests had no larger supercell."}, "notes": ["Charges from +4 to 0 were calculated, in a supercell of 72 atoms whose images lie 9.6 Å apart. There, at one mean-value k-point, away from Γ, VASP relaxed 33 defect structures with PBEsol, and then, with r²SCAN, the best at each charge that the defect held. A relaxation stops, often at its first step in the second functional, once it is predicted to gain under 4 meV more in the first or 8 meV in the second, and that gain is counted. One that runs out of steps may have up to 50 meV left. The size correction (after Kumagai and Oba) uses a static permittivity of 17 to 23 by axis.", "The remaining notes are on the crystal's structure and ground state.", "The gap in r²SCAN is typically 20 to 30% too narrow, by our tests."], "caution": "Some of these results are doubtful; see the notes after them.", "structure": {"cell": {"a": 5.154, "b": 5.225, "c": 5.332, "beta": 99.41}, "sites": [["Zr", "4e", 0.2239, 0.0422, 0.2903], ["O", "4e", 0.0503, 0.7427, 0.5222], ["O", "4e", 0.4313, 0.1674, 0.6551]], "relaxed_in": "r²SCAN", "starting_structure": "a measured one from the Crystallography Open Database"}, "values": {"host_band_gap_eV": 5.21, "stable_charges": [3, 2, 1, 0], "further_charges_may_be_stable": true, "transition_levels": [{"charges": "+3/+2", "above_valence_band_eV": 0.79, "below_conduction_band_eV": 4.42}, {"charges": "+2/+1", "above_valence_band_eV": 2.8, "below_conduction_band_eV": 2.41}, {"charges": "+1/0", "above_valence_band_eV": 3.83, "below_conduction_band_eV": 1.38}], "formation_energy_with_fermi_level_at_valence_band_top_eV": {"+4": -4.0, "+3": -4.53, "+2": -3.74, "+1": -0.94, "0": 2.89}, "formation_energy_with_fermi_level_in_mid_gap_eV": 1.47, "growth_for_these_energies": {"favours_the_defect": "most", "chemical_potentials_from_elements_at_0_K_eV": {"Ni": 0.0}, "in_equilibrium_with": ["elemental Ni"]}, "unpaired_electrons": {"+3": 1, "+2": 0, "+1": 1, "0": 0}, "capture_of_a_carrier": {"charge_before": 1, "captures": "hole", "zero_phonon_line_eV": 2.8, "relaxation_energy_eV": 1.08, "mean_phonon_energy_meV": 63, "huang_rhys_factor": 17.3, "classical_barrier_to_nonradiative_capture_eV": 0.68, "emission_peak_if_radiative_eV": 1.72, "emission_width_at_300_K_eV": 0.67}}, "ground_state": {"method": "r²SCAN", "program": "our DFT code", "energy_above_hull_meV_per_atom": 0, "magnetic_order": "none"}, "notes_on_the_results": {"notes": ["Aligned by the mean electrostatic potential, HSE06's valence-band top lies 0.70 eV below r²SCAN's, and its conduction-band bottom 0.36 eV above r²SCAN's, whose gap is 4.15 eV with the supercell's settings. Unless it is said below, a deep level stays put while those edges move, so its depth changes by that edge's shift.", "With r²SCAN, VASP also relaxed the states that are stable or nearly so in a larger supercell, of 144 atoms whose images lie 12.5 Å apart, and corrected them likewise. That changed their energies by +0.03 eV at +3, −0.05 eV at +2, −0.02 eV at +1 and 0.00 eV at 0. The results include those changes, while the structures, the relaxation that follows a capture and any other state's energy are the first cell's. Counting from the valence-band top, the first cell alone gave (+3/+2) at 0.87 eV; (+2/+1) at 2.77 eV; (+1/0) at 3.80 eV.", "At a charge of +2, it has 4 O at 1.85 Å. At a charge of +1, with one unpaired electron and 79% of the atoms' spin on one Ni, it has 4 O at 1.97 Å. At a charge of +3, with one unpaired electron and 68% of the atoms' spin on one Ni, it has 4 O at 1.79 to 1.85 Å. At a charge of 0, it has 3 O at 1.86 to 2.01 Å.", "At a charge of +4 it or the atoms near it can rearrange, but the best such structure that was found misses being stable by 0.53 eV where it comes nearest: it has 6 O at 1.83 to 2.00 Å.", "At a charge of +1 the defect can capture a hole from the valence-band top, which frees 2.80 eV. The atoms then move, by 1.6 amu^½ Å in mass-weighted distance, and give 1.08 eV to phonons, so the emission peaks at 1.72 eV. Of that relaxation, 0.32 eV is the correction for the cell's size, mostly for the ions' polarisation beyond it. The motion and its forces are only those within the cell. By the forces that set off that motion, the phonons' mean energy is 63 meV, and so the Huang–Rhys factor is 17. That makes the band 0.61 eV wide at half its height in the cold, and 0.67 eV at 300 K. The two states' parabolas cross 0.68 eV up, which is the classical barrier to capture without light. Any error in HSE06's gap passes into these energies. Stiff modes rule the phonons' mean energy, so the Huang–Rhys factor is a lower bound. This isn't the light of a transition within Ni's own d or f shells, which wasn't calculated. The hole is taken from its band's edge, though by this method it first traps itself in this crystal, by 0.38 eV, which would lower the zero-phonon line by as much. In our tests in GaN, this method's emission peaks were 0.15 to 0.9 eV too low.", "Where Ni has a partly filled d or f shell, its levels are less sure, since r²SCAN misplaces such a shell. At a charge of +4 a state with two unpaired electrons lay lowest in PBEsol, but had some of its charge in a band. So the one that was kept, with no unpaired electrons, may be an excited state, and that charge more stable than it seems. No run was made at a negative charge, since the search stops where PBEsol shows no level of the defect's own for more electrons, so such a state isn't ruled out.", "With the Fermi level less than 1.87 eV above the valence-band top its energy is below zero, so it would form until it had pushed the Fermi level back.", "The size correction reaches 2.2 eV in the first supercell, so the energy at a charge of +4 is less sure. Only its likeliest places were calculated, so a lower one may have been missed. Only the nearest neighbours are listed, so longer bonds may be left out. HSE06 often makes so wide a gap too narrow, by a few tenths of an eV or, in the widest, by over 2 eV, so levels may lie further from one edge or both than is given, and one just inside the true gap may be missed. The edges' error also passes into the formation energies of charged states, and of those with a shallow or localised carrier.", "The functionals r²SCAN and HSE06 agree that this defect can turn positive (a donor level), and that it is stable at a charge of +3, +2, +1 and 0. A level counts here however deep it is, and needn't dope the crystal. Further charges may be stable in each. Of the levels that can be compared, (+1/0) differs most: r²SCAN and HSE06 put it 74% and 84% of the way up their gaps, and differ by 10% of the gap. These results aren't independent: the hybrid starts from r²SCAN's structures and spins and tries no other charge, and r²SCAN takes HSE06's band edges. The defect wasn't calculated in DD-RSH-CAM.", "Across a series of dopants between the atoms in this crystal, r²SCAN, HSE06 and DD-RSH-CAM mostly agree on the trend of the levels that all three give as values. Among 5 dopants, 18 pairs of those levels have the same charges and lie at least 5% of the gap apart in some functional, and all three put 17 of these pairs in the same order. That leaves out any level that one of them doesn't settle, on which they may agree less. On whether a dopant can turn positive, negative, both or neither anywhere in the gap, they agree for 6 of the 6 whose stable charges all three give."]}, "run_times": {"this_property": ["Our DFT code, r²SCAN single point (12 atoms, 72 k-points): 8 s on 4 vCPUs (AMD EPYC).", "Our DFT code, HSE06 single point with band energies (12 atoms, 40 k-points, bands at 5 k-points): 29 s on 16 vCPUs (AMD EPYC).", "Our DFT code, r²SCAN single point with band energies (12 atoms, 126 k-points, bands at 4 k-points): 7 s on 4 vCPUs (AMD EPYC).", "Our DFT code, r²SCAN DFPT Γ-point phonons, permittivity and Born charges with their ground state (12 atoms, 72 k-points, further k-points of its own for the field's response): 28 s on 16 vCPUs (Intel Xeon).", "pydefect, finite-size charge corrections, 36 runs: 1 to 4 s each on 4 vCPUs (AMD EPYC), summing to 75 s.", "Its runs, timed or not, include those on the perfect crystal, and any on an element, but not those behind its hull of competing phases."]}}